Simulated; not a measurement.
{"formula": "RbLiLa2Se4", "space_group": "Cmcm", "property": "relaxed structure and formation energy", "method": {"name": "r²SCAN+rVV10", "program": "dft"}, "notes": ["A learned potential took the relaxation's first steps, and DFT finished it. No distortion of lower symmetry was looked for, except any that an order of spins or orbitals brings, so the crystal may be unstable against one.", "The hull is built from a list of measured and predicted phases of these elements, in the same method. Most of those were relaxed by a learned potential and then loosely by DFT, which in a few left the potential's cell as it was.", "A label such as Se1 counts that element's sites, in the structure's order.", "Our list of phases has no other structure of this formula, so none was compared.", "The gap in r²SCAN+rVV10 is typically 20 to 30% too narrow, by our tests."], "structure": {"cell": {"a": 4.391, "b": 14.599, "c": 14.989}, "sites": [["Rb", "4c", 0, 0.1078, 0.25], ["Li", "4c", 0, 0.8358, 0.25], ["La", "8f", 0, 0.3662, 0.0606], ["Se", "4a", 0, 0, 0], ["Se", "4c", 0, 0.4253, 0.25], ["Se", "8f", 0, 0.2624, 0.6113]], "relaxed_in": "r²SCAN+rVV10", "before_relaxation": {"source": "a calculated one from the Alexandria database", "space_group": "Cmcm", "cell": {"a": 4.425, "b": 14.79, "c": 15.106}, "sites": [["Rb", "4c", 0, 0.1068, 0.25], ["Li", "4c", 0, 0.8352, 0.25], ["La", "8f", 0, 0.3663, 0.0603], ["Se", "4a", 0, 0, 0], ["Se", "4c", 0, 0.4232, 0.25], ["Se", "8f", 0, 0.2604, 0.6094]]}}, "values": {"formation_energy_eV_per_atom": -2.043, "energy_above_hull_meV_per_atom": 4, "cohesive_energy_eV_per_atom": 4.76, "band_gap_eV": 2.01, "gap_is_direct": false, "least_direct_gap_eV": 2.05, "density_g_per_cm3": 4.74, "volume_Å3_per_atom": 30.03, "magnetic_order": "none", "dimensions_of_bonding": 3, "is_polar": false, "nearest_neighbours_Å": {"Li–Se": 2.52, "La–Se": 2.97, "Rb–Se": 3.45}, "neighbours": {"Rb": "8 Se (2 at 3.45, 4 at 3.57 and 2 at 4.06 Å) and 3 Li (1 at 3.97 and 2 at 3.99 Å) [1 more Se at 4.64 Å]", "Li": "4 Se (2 at 2.52 and 2 at 2.56 Å) [LiSe₄ tetrahedron, angles 107 to 118°]", "La": "6 Se (1 at 2.97, 3 at 2.99 and 2 at 3.08 Å) [LaSe₆ octahedron, angles 84 to 96°]", "Se1": "4 La at 3.08 Å and 2 Rb at 4.06 Å", "Se2": "2 Li at 2.56 Å (118° apart), 2 La at 2.97 Å and 2 Rb at 3.45 Å", "Se3": "1 Li at 2.52 Å, 3 La at 2.99 Å and 2 Rb at 3.57 Å"}, "shortest_distances_of_other_pairs_Å": {"Li–La": 3.62}, "lowest_mixture_of_other_formulas": [{"formula": "RbLaSe2", "space_group": "R-3m", "share_of_atoms": 0.5, "formation_energy_eV_per_atom": -2.088, "structure_is_from": "the Materials Project"}, {"formula": "La2Se3", "space_group": "Pnma", "share_of_atoms": 0.312, "formation_energy_eV_per_atom": -2.356, "structure_is_by_analogy": true}, {"formula": "Li2Se", "space_group": "Fm-3m", "share_of_atoms": 0.188, "formation_energy_eV_per_atom": -1.42, "structure_is_from": "the Materials Project"}], "energy_above_that_mixture_meV_per_atom": 4}, "notes_on_the_results": {"notes": ["Through its 4 Se, Li shares edges with 4 La, and corners with 2 Li (Li–Se–Li 118°) and 2 La. Through its 6 Se, La shares edges with 2 Li and 5 La, and corners with 1 Li and 3 La (La–Se–La 146 to 180°). That count leaves out Rb.", "The formation energy is relative to bcc Rb, bcc Li, double hcp La and trigonal Se.", "The relaxed crystal is itself among the listed phases, one from Alexandria.", "No moments survive from a start with parallel spins.", "The band gap is indirect, from a point near k = (0, 1, 0.39) to the zone-boundary point k = (0, 1, 0). At their nearest, the two edges' k-points lie 0.16 Å⁻¹ apart. The least direct gap lies at a point near k = (0, 1, 0.33). Here k is in the reciprocal axes of the conventional cell."], "on_the_method": {"known_error": "On compounds with a large volume per atom in our tests, it missed measured formation enthalpies by 0.06 eV per atom and volumes by 1.7% on average. Its competing phases and elements may have used any of our builds. Put on one zero, their energies agreed within 0.13 meV per atom in nine of ten, but about one magnetic run in fifty ended in another state."}}, "run_times": {"relaxation_and_ground_state": ["The learned potential PET-MAD, first guess at the structure, which DFT may not use (16 atoms): 17 s on 4 vCPUs (AMD EPYC).", "r²SCAN+rVV10 single point (16 atoms, 24 k-points, spin-polarised): 52 s on 4 vCPUs (Intel Xeon).", "r²SCAN+rVV10 single point (16 atoms, 80 k-points): 12 s on 16 vCPUs (Intel Xeon).", "r²SCAN+rVV10 relaxation (16 atoms, 24 k-points, 5 steps): 14 s on 16 vCPUs (Intel Xeon).", "r²SCAN+rVV10 single point with band energies, 2 runs (16 atoms, 24 k-points): 23 s (bands at 34 k-points) and 26 s (bands at 60 k-points) on 16 vCPUs (Intel Xeon).", "r²SCAN+rVV10 single point with band energies (16 atoms, 24 k-points, bands at 9 k-points): 29 s on 4 vCPUs (Intel Xeon).", "Together these used 27 vCPU-minutes."]}}